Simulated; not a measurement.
{"material": "amorphous SiO₂/largely crystalline HfO₂ with an oxide layer of 75% La and 25% Tl", "family": "dipole layers between amorphous silica and largely crystalline hafnia", "design": {"dopant": "Tl", "codopant": "La", "share": 75}, "added_cations_1e14_per_cm2": {"La": 5.44, "Tl": 1.81}, "method": "Learned potentials made this structure. NEP89 quenched the two films, and PET-MAD relaxed them, and then, with every mass set to 25 u, melted the middle of the stack at 5000 K, held it at 3200 K for 4.5 ps, cooled it to 1400 K in 9 ps and then to 100 K, and relaxed it. r²SCAN at 500 eV (PAW, Γ point, dipole correction) then relaxed it for up to 12 steps, towards 0.12 eV/Å. Atoms tagged 0 stayed where the potentials put them, and those tagged 2 moved as one body. The undoped stacks' and crystalline oxides' values were calculated beforehand in the DFT code, with the same PAW files. A threshold shift is the vacuum step of a blank, which is the same stack with a layer of HfO₂, less this stack's.", "check_against_measurements": "This method missed its check: for six elements, differences between mean shifts were 0.32 V off, where 0.25 was allowed and predicting no change gives 0.44. That supports a large change's direction, and not its size. The other quantities are unchecked. No measured shift was compared for Tl.", "limits": "There is no silicon channel, gate metal or fixed charge, and the layer was put at the interface by hand. The potentials have no explicit long-range electrostatics. PET-MAD's energies favour large dipoles more than r²SCAN's do, so it probably exaggerates differences between layers. The slab's free faces can set its gap. The melt's height is fixed by an assumed volume for each oxide, which the added thickness mostly repeats.", "note": "This is one small glass. Its step scatters from glass to glass by 0.6 to 1.2 V, depending on the layer, so only the mean of many is a prediction. A state's shares are as the DFT code divides it among the atoms, and another division would give other shares.", "zero_of_the_shifts": "The blank only adds HfO₂ to HfO₂, which should shift nothing, yet its vacuum step lies 0.26 ± 0.05 V from that of the stack with no layer, for an unknown cause. So the zero of these shifts is unsure by about that much, and those from the blank were mostly more negative than the measured ones.", "threshold_shift_of_all_cells_V": {"mean": -0.825, "standard_error": 0.069, "cells": 127, "mean_from_the_stack_with_no_layer": -0.556}, "r2SCAN": {"vacuum_step_hafnia_less_silica_eV": -0.468, "slab_gap_eV": 3.758, "highest_filled_state_shares": {"Si": 0.0, "O": 0.94, "Hf": 0.05, "La": 0.0, "Tl": 0.01}, "lowest_empty_state_shares": {"Si": 0.0, "O": 0.37, "Hf": 0.41, "La": 0.06, "Tl": 0.15}, "threshold_shift_V": -0.153, "largest_force_left_eV_per_angstrom": 0.11, "dopants": {"La": {"effective_coordination_number": 4.89, "oxygen_bond_angstrom": 2.41, "share_of_its_oxygens_on_Si": 0.54, "share_of_its_oxygens_on_Hf": 0.5}, "Tl": {"effective_coordination_number": 2.07, "oxygen_bond_angstrom": 2.417, "share_of_its_oxygens_on_Si": 0.8, "share_of_its_oxygens_on_Hf": 0.6}}, "Si_O_Si_bridges": 39, "oxygens_on_one_Si": 18, "O_O_bonds": 0}, "structure_from_the_learned_potentials": {"cell_angstrom": [10.5, 10.5, 30.0], "elements": "Si O O Si Si O O O O Si O O O Si O Si O Si O O O O Si O Si Si Si Si O O Si O O O Si Si Si Si O O O O Si O O O Si O O O O O O O O Si O O O O O O O O O Si O Si O Si O Si O O O Hf O O Hf O Hf Hf Hf O O Hf Hf O Hf O O O Hf O Hf O O O O O Hf Hf O O Hf O Hf O O O O O O Hf Hf O O Hf O O O O O Hf O Hf O O O Hf O Hf O O O Hf Hf O O Hf O O O O La O La O O La O O O O La O Tl O La La O Tl", "tags": "011110101110101011011100011100110011010010000101001111111101111000100001212211212121211222211211112122212211112111122122121122222212211212112121111111111111111111", "positions_angstrom": [[6.169, 8.598, 8.689], [9.341, 10.176, 12.442], [9.84, 3.139, 10.003], [10.097, 9.943, 11.055], [0.02, 6.003, 13.03], [3.147, 6.063, 6.93], [3.457, 6.507, 11.013], [7.966, 6.501, 6.187], [5.298, 8.328, 10.118], [8.22, 7.601, 14.154], [0.608, 5.746, 14.501], [3.481, 0.656, 8.35], [4.354, 7.166, 15.156], [1.668, 5.991, 7.62], [5.322, 7.276, 12.59], [1.436, 3.488, 6.321], [3.508, 9.05, 11.964], [1.129, 1.752, 13.539], [7.749, 8.847, 8.881], [1.908, 9.391, 17.228], [5.229, 1.217, 10.345], [1.683, 0.178, 13.466], [9.06, 3.06, 6.667], [9.16, 4.525, 7.311], [2.323, 1.757, 8.538], [0.294, 3.622, 11.265], [5.36, 6.518, 14.035], [1.92, 6.105, 10.666], [2.502, 4.258, 5.308], [5.231, 5.897, 5.53], [8.621, 7.688, 9.688], [9.995, 4.596, 12.29], [0.892, 1.212, 9.059], [1.892, 6.64, 9.1], [4.367, 7.78, 11.366], [1.794, 0.321, 17.984], [6.396, 6.218, 6.674], [2.415, 10.261, 12.076], [6.425, 4.864, 7.611], [9.197, 1.808, 7.7], [9.192, 6.95, 13.054], [5.918, 7.503, 7.53], [6.14, 3.351, 7.034], [2.119, 2.193, 6.985], [5.834, 2.175, 8.104], [3.076, 2.7, 9.645], [3.899, 4.96, 5.957], [1.224, 10.004, 11.03], [10.445, 3.09, 5.726], [4.702, 3.563, 6.285], [1.021, 6.701, 11.891], [3.274, 1.131, 11.845], [1.524, 4.525, 10.685], [0.713, 2.25, 12.005], [6.941, 6.579, 14.527], [4.014, 2.245, 10.91], [4.591, 3.374, 11.815], [9.231, 0.541, 10.099], [7.493, 2.953, 6.152], [3.306, 0.618, 18.721], [7.657, 6.966, 10.694], [9.837, 8.511, 10.356], [10.326, 1.825, 14.495], [9.209, 6.753, 8.518], [0.376, 6.528, 6.7], [5.028, 0.92, 8.768], [7.479, 8.987, 13.846], [9.854, 1.72, 9.182], [5.696, 10.062, 8.268], [9.309, 6.097, 7.07], [1.32, 4.409, 7.681], [7.456, 2.333, 17.641], [7.374, 10.167, 22.874], [3.94, 3.306, 18.949], [2.121, 2.431, 24.64], [5.625, 3.802, 23.165], [9.077, 0.961, 20.579], [9.084, 8.867, 21.01], [3.876, 6.386, 24.267], [2.167, 8.4, 20.912], [2.124, 3.801, 23.167], [9.02, 9.987, 18.877], [9.124, 9.053, 23.167], [9.482, 5.552, 17.48], [5.627, 5.241, 24.691], [7.289, 2.022, 20.563], [2.172, 4.585, 19.206], [7.373, 7.641, 22.683], [0.376, 6.388, 24.267], [0.372, 7.64, 22.683], [9.124, 7.682, 24.64], [5.597, 8.789, 20.999], [4.053, 1.86, 17.172], [5.626, 10.491, 24.69], [3.945, 5.358, 16.171], [1.843, 1.676, 17.032], [9.135, 6.351, 20.84], [9.148, 3.515, 20.987], [2.121, 7.681, 24.642], [2.055, 1.062, 21.002], [2.124, 9.052, 23.169], [7.376, 6.387, 24.266], [3.869, 7.64, 22.684], [5.653, 6.304, 20.88], [0.374, 1.138, 24.265], [0.374, 10.165, 22.877], [0.339, 1.978, 20.55], [5.435, 5.473, 17.42], [5.569, 1.059, 20.59], [2.143, 5.359, 17.14], [0.37, 2.389, 22.681], [2.18, 2.773, 14.144], [7.359, 3.431, 18.905], [9.322, 4.899, 19.449], [7.387, 7.498, 20.582], [9.124, 10.491, 24.691], [3.868, 2.389, 22.681], [5.552, 4.862, 19.479], [0.376, 4.917, 22.878], [2.125, 10.49, 24.691], [2.198, 3.64, 20.988], [5.622, 2.432, 24.636], [3.736, 3.438, 16.034], [4.045, 7.612, 20.691], [2.127, 5.239, 24.692], [3.875, 1.138, 24.265], [9.122, 2.432, 24.636], [3.875, 4.916, 22.877], [5.622, 7.682, 24.639], [9.125, 3.803, 23.165], [7.386, 5.853, 19.22], [7.375, 1.139, 24.264], [3.874, 10.165, 22.877], [6.046, 2.273, 16.888], [8.679, 2.557, 16.622], [5.624, 9.053, 23.166], [3.777, 1.916, 20.598], [7.37, 2.392, 22.68], [5.696, 3.572, 21.021], [0.244, 7.662, 20.559], [9.126, 5.241, 24.691], [0.763, 5.908, 19.67], [7.375, 4.918, 22.875], [3.65, 5.989, 19.487], [0.448, 3.452, 16.149], [0.406, 3.406, 18.931], [7.482, 6.835, 17.125], [9.123, 10.069, 16.921], [9.041, 7.684, 15.541], [4.609, 2.454, 13.995], [4.924, 4.969, 14.254], [0.487, 0.472, 18.963], [6.648, 1.154, 13.383], [7.51, 8.509, 18.837], [8.511, 0.498, 15.004], [7.56, 1.012, 18.609], [4.449, 9.103, 16.924], [4.256, 0.644, 15.686], [0.566, 7.399, 16.738], [7.024, 10.185, 11.908], [10.276, 8.277, 18.723], [7.198, 4.684, 10.931]]}, "structure_after_r2SCAN": {"cell_angstrom": [10.5, 10.5, 30.0], "elements": "Si O O Si Si O O O O Si O O O Si O Si O Si O O O O Si O Si Si Si Si O O Si O O O Si Si Si Si O O O O Si O O O Si O O O O O O O O Si O O O O O O O O O Si O Si O Si O Si O O O Hf O O Hf O Hf Hf Hf O O Hf Hf O Hf O O O Hf O Hf O O O O O Hf Hf O O Hf O Hf O O O O O O Hf Hf O O Hf O O O O O Hf O Hf O O O Hf O Hf O O O Hf Hf O O Hf O O O O La O La O O La O O O O La O Tl O La La O Tl", "tags": "011110101110101011011100011100110011010010000101001111111101111000100001212211212121211222211211112122212211112111122122121122222212211212112121111111111111111111", "positions_angstrom": [[6.169, 8.598, 8.689], [9.342, 10.348, 12.478], [9.85, 3.154, 9.966], [10.024, 9.962, 11.091], [-0.05, 6.06, 12.934], [3.147, 6.063, 6.93], [3.479, 6.542, 11.039], [7.966, 6.501, 6.187], [5.259, 8.356, 10.073], [8.289, 7.835, 14.112], [0.509, 5.657, 14.378], [3.481, 0.656, 8.35], [4.518, 7.586, 15.145], [1.668, 5.991, 7.62], [5.39, 7.492, 12.554], [1.436, 3.488, 6.321], [3.447, 9.084, 11.922], [1.24, 1.868, 13.526], [7.749, 8.847, 8.881], [1.953, 9.908, 17.29], [5.221, 1.254, 10.34], [1.683, 0.251, 13.438], [9.06, 3.06, 6.667], [9.16, 4.525, 7.311], [2.323, 1.757, 8.538], [0.274, 3.682, 11.23], [5.46, 6.837, 14.038], [1.946, 6.13, 10.672], [2.502, 4.258, 5.308], [5.231, 5.897, 5.53], [8.559, 7.654, 9.692], [9.885, 4.711, 12.127], [0.892, 1.212, 9.059], [1.892, 6.64, 9.1], [4.364, 7.851, 11.346], [1.829, 0.85, 18.022], [6.396, 6.218, 6.674], [2.357, 10.294, 12.028], [6.425, 4.864, 7.611], [9.197, 1.808, 7.7], [9.201, 7.106, 13.004], [5.918, 7.503, 7.53], [6.14, 3.351, 7.034], [2.119, 2.193, 6.985], [5.834, 2.175, 8.104], [3.098, 2.755, 9.581], [3.899, 4.96, 5.957], [1.144, 9.968, 11.026], [10.445, 3.09, 5.726], [4.702, 3.563, 6.285], [1.018, 6.749, 11.86], [3.163, 1.144, 11.675], [1.545, 4.551, 10.693], [0.689, 2.349, 12.027], [7.036, 6.814, 14.537], [3.983, 2.283, 10.884], [4.588, 3.407, 11.775], [9.204, 0.544, 10.078], [7.493, 2.953, 6.152], [3.334, 1.155, 18.757], [7.551, 6.83, 10.572], [9.67, 8.502, 10.498], [10.493, 2.033, 14.548], [9.209, 6.753, 8.518], [0.376, 6.528, 6.7], [5.028, 0.92, 8.768], [7.48, 9.193, 13.807], [9.854, 1.72, 9.182], [5.696, 10.062, 8.268], [9.309, 6.097, 7.07], [1.32, 4.409, 7.681], [7.498, 2.857, 17.61], [7.418, 10.715, 22.888], [3.964, 3.851, 18.964], [2.165, 2.98, 24.654], [5.669, 4.351, 23.179], [9.092, 1.514, 20.584], [9.122, 9.411, 21.023], [3.92, 6.935, 24.281], [2.202, 8.944, 20.951], [2.168, 4.35, 23.181], [9.031, 10.516, 18.929], [9.168, 9.601, 23.181], [9.469, 6.149, 17.524], [5.671, 5.789, 24.705], [7.316, 2.579, 20.563], [2.183, 5.135, 19.196], [7.417, 8.189, 22.697], [0.42, 6.936, 24.281], [0.416, 8.188, 22.697], [9.168, 8.231, 24.654], [5.644, 9.335, 21.025], [4.087, 2.423, 17.231], [5.67, 11.04, 24.704], [3.978, 5.837, 16.176], [1.901, 2.165, 17.034], [9.17, 6.887, 20.851], [9.203, 4.063, 21.01], [2.166, 8.23, 24.656], [2.072, 1.624, 21.009], [2.168, 9.6, 23.183], [7.42, 6.936, 24.28], [3.913, 8.188, 22.698], [5.673, 6.858, 20.907], [0.419, 1.687, 24.279], [0.418, 10.714, 22.891], [0.356, 2.542, 20.554], [5.445, 5.983, 17.443], [5.599, 1.622, 20.587], [2.19, 5.954, 17.139], [0.415, 2.938, 22.695], [2.406, 2.829, 13.988], [7.5, 3.959, 18.885], [9.328, 5.436, 19.45], [7.414, 8.021, 20.61], [9.168, 11.039, 24.705], [3.912, 2.938, 22.695], [5.555, 5.431, 19.498], [0.42, 5.465, 22.892], [2.169, 11.038, 24.705], [2.233, 4.198, 20.991], [5.666, 2.981, 24.65], [3.646, 3.921, 16.031], [4.083, 8.176, 20.703], [2.171, 5.788, 24.706], [3.919, 1.687, 24.279], [9.166, 2.981, 24.65], [3.919, 5.464, 22.891], [5.666, 8.23, 24.653], [9.169, 4.352, 23.179], [7.392, 6.394, 19.243], [7.419, 1.687, 24.278], [3.918, 10.714, 22.891], [6.058, 2.946, 16.908], [8.714, 2.972, 16.559], [5.668, 9.602, 23.18], [3.794, 2.474, 20.622], [7.414, 2.94, 22.694], [5.762, 4.13, 21.017], [0.286, 8.187, 20.601], [9.17, 5.79, 24.705], [0.799, 6.473, 19.649], [7.42, 5.467, 22.889], [3.666, 6.517, 19.548], [0.474, 3.849, 16.067], [0.431, 3.956, 18.923], [7.492, 7.413, 17.141], [9.114, 10.383, 16.948], [9.152, 8.052, 15.454], [4.751, 2.848, 14.061], [4.928, 5.326, 14.256], [0.496, 1.038, 18.954], [6.734, 1.429, 13.431], [7.537, 9.038, 18.875], [8.615, 0.745, 14.974], [7.571, 1.526, 18.57], [4.454, 9.613, 17.016], [4.403, 1.105, 15.833], [0.577, 7.946, 16.874], [6.985, 10.464, 11.939], [10.341, 8.859, 18.791], [7.185, 4.571, 10.797]]}, "run_times": ["melt and quench of 2 cells with the learned potential PET-MAD, 64 runs (162 atoms): 4,202 to 8,250 s each on 4 vCPUs (AMD EPYC).", "r²SCAN relaxation, 127 runs (162 atoms): 141 to 1,299 s each on 16 vCPUs (AMD EPYC, Intel Xeon).", "HSE06 single point, 4 runs (162 atoms): 503 to 770 s each on 16 vCPUs (AMD EPYC, Intel Xeon)."]}